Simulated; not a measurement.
{"formula": "TiV2Pd", "space_group": "Ama2", "property": "Bader charges", "method": {"name": "r²SCAN, with Bader's analysis of the density", "program": "our DFT code", "known_error": "In our tests on over 100 crystals, our DFT code's and VASP's mean charges of an element differed by 0.01 e in the median, and by about 0.3 e at most, in perchlorates, where our DFT code's match a calculation with all the electrons."}, "notes": ["Sites are numbered by element in the order of the structure's list, and are given only where an element's atoms differ by 0.05 e or more.", "A Bader charge is not an oxidation state: in a salt it's usually smaller, and in an alloy it also counts how the atoms share the space.", "Our own script averages the atoms' charges, and gives any maximum of the density on a bond between two like atoms of a non-metal or metalloid to those atoms.", "Electrons between the atoms, as in an electride, count as an atom's unless the density has a maximum there.", "The remaining notes are on the crystal's structure and ground state.", "r²SCAN can give a metal moments that are too large, or that the real one lacks, and can choose the wrong order."], "caution": "The crystal's structure or ground state is in some doubt; see the notes after the results.", "structure": {"cell": {"a": 4.849, "b": 6.965, "c": 6.936}, "sites": [["Ti", "4b", 0.25, 0.1292, 0], ["V", "4a", 0, 0, 0.382], ["V", "4b", 0.25, 0.3802, 0.2486], ["Pd", "4b", 0.25, 0.2541, 0.6262]], "relaxed_in": "r²SCAN", "starting_structure": "a calculated one from the Open Quantum Materials Database"}, "values": {"mean_charges_e": {"Ti": 1.09, "V": 0.44, "Pd": -1.97}, "charges_of_unlike_sites_e": {"V1": 0.5, "V2": 0.38}, "mean_basin_volumes_Å3": {"Ti": 10.9, "V": 12.9, "Pd": 21.9}}, "ground_state": {"method": "r²SCAN", "program": "our DFT code", "energy_above_hull_meV_per_atom": 53, "magnetic_order": "ferrimagnetic"}, "notes_on_the_results": {"notes": ["The remaining notes are on the crystal's structure and ground state.", "In its magnetic order, a distortion shifts atoms by up to 0.02 Å, which is averaged out in the structure that is given."]}, "run_times": {"this_property": ["Our DFT code, r²SCAN single point with Bader charges (16 atoms, 7×7×7 k-mesh, spin-polarised): 4.8 min on 16 vCPUs (AMD EPYC)."]}}